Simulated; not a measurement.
{"formula": "Zr2NiCu", "space_group": "Pm", "property": "orbital make-up of the electronic states", "method": {"name": "r²SCAN, with Löwdin's projections of the states", "program": "our DFT code", "known_error": "In our tests on 61 crystals, our DFT code and VASP agreed within 0.05 eV on a centre and 1 point on a share nine times in ten, but another choice of orbitals often changes a share by 10 to 60% of itself, and typically moves a centre by 0.1 eV, or by 0.3 for an early metal's d and 0.7 for a metal's p."}, "notes": ["Our DFT code projects the states on free atoms' orbitals, made orthogonal by Löwdin's method, and our own script averages over energy, so counts and shares are approximate.", "A shell's centre is the mean energy of the middle 80% of its filled states, over all its element's atoms, and its marks are the means around their 10% and 90% points. Its count includes its share of the bonds, so a formally empty shell has one too.", "Energies are from the Fermi level, and states are counted down to −12 eV, or −17 for Zr 4d. A shell may have gaps between its marks, so its centre is a mean and needn't be a level. Weight in a distant band can pull a mark far out, and the centre too.", "Densities of states are of both spins, and are converged to about 5%, except beside narrow peaks and in dips. Those at the Fermi level are averaged over about 0.1 eV, so beside a steep edge they take in its tail.", "The rest of the states lies in shells that aren't named, such as most elements' outer s, or in no orbital, as between the atoms. Most metals' empty p shells aren't projected on, so their neighbours' counts and shares take in part of that weight."], "caution": "The crystal's structure or ground state is in some doubt; see the notes after the results.", "structure": {"cell": {"a": 3.311, "b": 4.113, "c": 5.135, "beta": 103.19}, "sites": [["Zr", "1a", 0, 0, 0], ["Zr", "1b", 0.2449, 0.5, 0.5651], ["Ni", "1a", 0.6903, 0, 0.4372], ["Cu", "1b", 0.5606, 0.5, 0.1271]], "relaxed_in": "r²SCAN", "starting_structure": "a calculated one from the Alexandria database"}, "values": {"filled_shells": {"Zr 4d": {"electrons_per_atom": 3.2, "centre_eV": -2.12, "lower_mark_eV": -4.5, "upper_mark_eV": -0.3}, "Ni 3d": {"electrons_per_atom": 8.8, "centre_eV": -2.34, "lower_mark_eV": -3.4, "upper_mark_eV": -1.4}, "Cu 3d": {"electrons_per_atom": 9.6, "centre_eV": -3.87, "lower_mark_eV": -4.4, "upper_mark_eV": -2.7}}, "states_at_the_fermi_level_per_eV_per_atom": 0.82, "mean_states_per_eV_per_atom_in_ranges_from_the_fermi_level": {"−1.5 to 0 eV": 0.79, "−0.3 to 0 eV": 0.78, "0 to 0.3 eV": 0.96, "0 to 1.5 eV": 0.94}, "shares_at_the_fermi_level_percent": {"Zr 4d": 67, "Ni 3d": 14, "Cu 3d": 5, "the rest": 15}, "states_at_the_fermi_level_per_eV_per_atom_of_its_element": {"Zr 4d": 1.09, "Ni 3d": 0.46, "Cu 3d": 0.15}}, "ground_state": {"method": "r²SCAN", "program": "our DFT code", "energy_above_hull_meV_per_atom": 32, "magnetic_order": "ferromagnetic", "kind_of_order_is_decided_in_this_method": false}, "notes_on_the_results": {"notes": ["Within 1.5 eV of the Fermi level the density of states, per eV and atom and averaged over about 0.1 eV, is highest (1.07) at +0.70 eV. Within 1.5 eV of the Fermi level it is lowest (0.61) at the upper end of that range.", "The remaining notes are on the crystal's structure and ground state.", "Another structure of this formula, one from Alexandria in space group P2_1/m, lies 16 meV per atom below the crystal.", "The magnetic order is undecided, since the lowest states are too close to rank with confidence. DFT often gives a metal weak moments that the real one lacks, so this one's may not be real."]}, "run_times": {"this_property": ["Our DFT code, r²SCAN single point with density of states (4 atoms, 693 k-points, 4,160-point k-mesh for the density of states, spin-polarised): 61 s on 16 vCPUs (AMD EPYC)."]}}